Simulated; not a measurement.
{"material": "amorphous SiO₂/largely crystalline HfO₂ with an oxide layer of 75% Pm and 25% Lu", "family": "dipole layers between amorphous silica and largely crystalline hafnia", "design": {"dopant": "Pm", "codopant": "Lu", "share": 25}, "added_cations_1e14_per_cm2": {"Lu": 1.81, "Pm": 5.44}, "method": "Learned potentials made this structure. NEP89 quenched the two films, and PET-MAD relaxed them, and then, with every mass set to 25 u, melted the middle of the stack at 5000 K, held it at 3200 K for 4.5 ps, cooled it to 1400 K in 9 ps and then to 100 K, and relaxed it. r²SCAN in our DFT code at 500 eV (PAW, Γ point, dipole correction) then relaxed it for up to 12 steps, towards 0.12 eV/Å. Atoms tagged 0 stayed where the potentials put them, and those tagged 2 moved as one body. The undoped stacks' and crystalline oxides' values were calculated beforehand in our DFT code, with the same PAW files. A threshold shift is the vacuum step of a blank, which is the same stack with a layer of HfO₂, less this stack's. The learned potential is poor for open 4f shells, so it melted La in place of Pm, and only the DFT relaxation tells the two apart. There Pm is trivalent, with its 4f electrons held in the core, so their levels are left out of the gap.", "check_against_measurements": "This method missed its check: for six elements, differences between mean shifts were 0.32 V off, where 0.25 was allowed and predicting no change gives 0.44. That supports a large change's direction, and not its size. The other quantities are unchecked. No measured shift was compared for Lu. No measured shift was compared for Pm.", "limits": "There is no silicon channel, gate metal or fixed charge, and the layer was put at the interface by hand. The potentials have no explicit long-range electrostatics. PET-MAD's energies favour large dipoles more than r²SCAN's do, so it probably exaggerates differences between layers. The slab's free faces can set its gap. The melt's height is fixed by an assumed volume for each oxide, which the added thickness mostly repeats.", "note": "This is one small glass. Its step scatters from glass to glass by 0.6 to 1.2 V, depending on the layer, so only the mean of many is a prediction. A state's shares are as our DFT code divides it among the atoms, and another division would give other shares.", "caution": "Some of these results are doubtful; see the notes after them.", "zero_of_the_shifts": "The blank only adds HfO₂ to HfO₂, which should shift nothing, yet its vacuum step lies 0.26 ± 0.05 V from that of the stack with no layer, for an unknown cause. So the zero of these shifts is unsure by about that much, and those from the blank were mostly more negative than the measured ones.", "threshold_shift_of_all_cells_V": {"mean": -0.465, "standard_error": 0.071, "cells": 128, "mean_from_the_stack_with_no_layer": -0.201}, "r2SCAN": {"vacuum_step_hafnia_less_silica_eV": -2.179, "slab_gap_eV": 3.692, "highest_filled_state_shares": {"O": 0.9, "Si": 0.04, "Hf": 0.0, "Lu": 0.06, "Pm": 0.0}, "lowest_empty_state_shares": {"O": 0.41, "Si": 0.0, "Hf": 0.59, "Lu": 0.0, "Pm": 0.01}, "threshold_shift_V": 0.635, "largest_force_left_eV_per_angstrom": 3.24, "dopants": {"Lu": {"effective_coordination_number": 4.95, "oxygen_bond_angstrom": 2.175, "share_of_its_oxygens_on_Si": 0.9, "share_of_its_oxygens_on_Hf": 0.2}, "Pm": {"effective_coordination_number": 5.78, "oxygen_bond_angstrom": 2.352, "share_of_its_oxygens_on_Si": 0.59, "share_of_its_oxygens_on_Hf": 0.59}}, "Si_O_Si_bridges": 36, "oxygens_on_one_Si": 24, "O_O_bonds": 0}, "structure_from_the_learned_potentials": {"cell_angstrom": [10.5, 10.5, 29.0], "elements": "O Si Si Si O O O Si O O O O O O O Si O O Si Si O O Si O O Si O O Si O Si O Si O Si O O O Si O O O O O Si Si O O O Si O O O O Si O O Si O O O O O Si O Si O Si Si Si O O O O O Hf O Hf O O Hf Hf Hf Hf Hf O O O Hf O O O O Hf O Hf O O O O O O O O O O O O O Hf O Hf Hf O Hf Hf O O O O Hf Hf O O O Hf O O Hf O Hf Hf Hf O O O Hf O O O O Hf O O Lu O O Lu Pm O Pm Pm O Pm O Pm O O O O Pm O O O", "tags": "11101010011010101100010010001110100001111110111101101010100001010011101011112111111121212122222122121222122212212221111121112221112222112212212111111111111111111111", "positions_angstrom": [[9.963, 6.728, 10.928], [7.718, 9.349, 10.137], [2.998, 0.663, 15.018], [6.634, 8.382, 7.334], [4.899, 5.138, 12.928], [3.826, 2.789, 8.649], [0.69, 9.494, 12.128], [9.465, 2.589, 8.102], [0.504, 2.255, 7.638], [1.138, 8.494, 9.861], [3.066, 10.232, 13.687], [0.215, 10.23, 7.596], [6.954, 0.002, 10.921], [9.564, 5.928, 5.915], [7.649, 7.975, 11.03], [0.152, 10.073, 5.96], [10.263, 3.95, 11.8], [7.937, 2.862, 12.121], [8.408, 1.641, 5.665], [4.251, 2.934, 7.109], [5.741, 6.997, 7.336], [6.18, 7.608, 15.505], [5.97, 5.375, 7.257], [7.142, 5.053, 6.193], [7.581, 5.399, 11.024], [5.689, 0.572, 5.927], [8.088, 7.968, 6.791], [10.138, 7.206, 8.225], [0.388, 9.787, 10.537], [2.925, 6.862, 12.116], [6.192, 5.046, 10.272], [8.391, 1.663, 7.3], [3.993, 3.004, 10.225], [6.766, 9.087, 8.776], [2.854, 0.858, 5.973], [1.548, 0.157, 5.301], [4.211, 0.313, 5.257], [1.118, 0.6, 9.817], [0.466, 7.046, 9.585], [5.668, 2.202, 13.24], [5.461, 3.628, 10.665], [9.312, 9.695, 10.046], [5.124, 6.247, 10.597], [4.683, 4.481, 6.81], [9.395, 2.687, 11.346], [6.276, 3.785, 15.98], [8.588, 6.64, 13.185], [9.237, 2.506, 9.709], [3.076, 2.492, 6.048], [7.246, 2.462, 13.513], [2.992, 3.974, 11.098], [6.43, 4.784, 8.693], [1.461, 5.832, 9.698], [9.149, 4.119, 7.706], [8.45, 6.678, 11.559], [2.651, 0.53, 7.583], [5.22, 7.788, 12.793], [9.586, 7.378, 6.692], [9.504, 0.503, 5.267], [8.792, 3.213, 5.266], [6.974, 1.133, 5.076], [3.875, 1.759, 11.258], [6.045, 9.573, 6.421], [5.157, 8.193, 14.411], [5.433, 1.809, 6.964], [8.686, 4.574, 6.212], [10.035, 1.345, 11.949], [9.375, 7.294, 14.492], [4.506, 6.468, 12.096], [1.196, 0.878, 8.217], [8.97, 8.858, 14.674], [10.424, 8.464, 5.794], [8.494, 2.695, 20.33], [9.82, 2.704, 18.197], [1.367, 2.699, 20.145], [2.741, 4.053, 15.693], [10.144, 1.294, 22.108], [3.195, 3.834, 19.755], [4.911, 8.288, 20.184], [4.848, 5.091, 19.287], [4.876, 1.46, 17.916], [10.159, 3.956, 19.731], [1.35, 6.594, 18.346], [6.759, 8.99, 19.708], [6.644, 5.072, 23.497], [3.318, 2.915, 17.893], [4.895, 9.024, 23.861], [1.601, 5.175, 19.702], [4.896, 7.656, 22.391], [3.682, 7.778, 14.946], [3.14, 3.822, 21.911], [6.644, 6.54, 22.102], [10.147, 3.822, 21.914], [10.144, 5.071, 23.5], [3.142, 1.293, 22.106], [8.23, 1.384, 18.654], [4.891, 3.775, 23.862], [1.397, 9.021, 23.863], [8.987, 0.608, 17.002], [10.143, 6.541, 22.107], [4.809, 2.678, 20.31], [1.396, 3.774, 23.874], [1.393, 0.964, 23.923], [8.394, 0.968, 23.922], [3.701, 0.328, 19.081], [8.39, 6.219, 23.92], [6.651, 3.82, 21.914], [4.895, 0.966, 23.915], [6.595, 2.571, 18.583], [4.894, 2.406, 22.39], [6.651, 9.07, 21.908], [10.115, 9.018, 19.838], [1.393, 7.656, 22.388], [1.393, 6.218, 23.921], [8.395, 7.658, 22.389], [3.98, 3.378, 12.888], [1.03, 3.182, 16.084], [2.446, 4.485, 13.786], [8.211, 5.174, 19.541], [1.328, 7.8, 20.264], [10.144, 10.318, 23.494], [3.018, 9.149, 19.761], [1.121, 10.184, 19.323], [9.008, 6.44, 15.877], [3.146, 6.542, 22.106], [6.646, 10.321, 23.493], [10.146, 9.07, 21.907], [2.433, 5.655, 16.894], [6.507, 4.067, 19.838], [10.211, 5.239, 17.98], [1.393, 2.409, 22.397], [8.396, 2.41, 22.395], [3.143, 10.317, 23.493], [8.399, 3.776, 23.872], [8.378, 7.793, 20.243], [6.433, 0.016, 18.308], [3.143, 5.07, 23.498], [6.648, 1.292, 22.103], [8.524, 10.311, 19.847], [4.896, 6.218, 23.924], [8.397, 9.024, 23.864], [8.477, 6.497, 18.002], [3.143, 9.069, 21.906], [3.294, 2.236, 14.559], [1.349, 5.224, 11.694], [7.174, 4.736, 17.022], [3.866, 0.486, 16.4], [2.1, 8.249, 13.476], [9.5, 4.047, 16.0], [10.102, 7.797, 18.185], [1.33, 1.336, 17.737], [5.161, 0.029, 12.143], [1.442, 0.468, 15.516], [4.738, 6.676, 17.143], [7.306, 3.717, 14.648], [7.268, 9.984, 15.889], [5.61, 9.759, 14.293], [2.934, 7.907, 18.192], [6.88, 7.727, 18.107], [0.465, 7.15, 14.193], [10.188, 0.295, 13.838], [7.994, 1.206, 14.214], [5.98, 2.219, 16.264], [4.83, 4.53, 15.811]]}, "structure_after_r2SCAN": {"cell_angstrom": [10.5, 10.5, 29.0], "elements": "O Si Si Si O O O Si O O O O O O O Si O O Si Si O O Si O O Si O O Si O Si O Si O Si O O O Si O O O O O Si Si O O O Si O O O O Si O O Si O O O O O Si O Si O Si Si Si O O O O O Hf O Hf O O Hf Hf Hf Hf Hf O O O Hf O O O O Hf O Hf O O O O O O O O O O O O O Hf O Hf Hf O Hf Hf O O O O Hf Hf O O O Hf O O Hf O Hf Hf Hf O O O Hf O O O O Hf O O Lu O O Lu Pm O Pm Pm O Pm O Pm O O O O Pm O O O", "tags": "11101010011010101100010010001110100001111110111101101010100001010011101011112111111121212122222122121222122212212221111121112221112222112212212111111111111111111111", "positions_angstrom": [[9.997, 6.642, 10.855], [7.671, 9.335, 10.152], [2.867, 0.597, 14.868], [6.634, 8.382, 7.334], [4.879, 5.228, 12.807], [3.826, 2.789, 8.649], [0.601, 9.432, 12.134], [9.465, 2.589, 8.102], [0.504, 2.255, 7.638], [1.093, 8.521, 9.88], [3.046, 10.145, 13.566], [0.215, 10.23, 7.596], [6.868, -0.055, 10.947], [9.564, 5.928, 5.915], [7.673, 7.916, 10.949], [0.152, 10.073, 5.96], [10.204, 3.908, 11.787], [7.967, 2.717, 12.186], [8.408, 1.641, 5.665], [4.251, 2.934, 7.109], [5.741, 6.997, 7.336], [6.14, 7.392, 15.062], [5.97, 5.375, 7.257], [7.142, 5.053, 6.193], [7.575, 5.326, 10.991], [5.689, 0.572, 5.927], [8.088, 7.968, 6.791], [10.138, 7.206, 8.225], [0.321, 9.82, 10.542], [2.827, 6.819, 11.988], [6.179, 5.029, 10.25], [8.391, 1.663, 7.3], [4.025, 2.971, 10.208], [6.766, 9.087, 8.776], [2.854, 0.858, 5.973], [1.548, 0.157, 5.301], [4.211, 0.313, 5.257], [1.129, 0.585, 9.809], [0.507, 7.053, 9.545], [5.645, 2.076, 13.193], [5.479, 3.605, 10.688], [9.255, 9.728, 10.053], [5.094, 6.238, 10.463], [4.683, 4.481, 6.81], [9.378, 2.627, 11.314], [6.049, 3.847, 15.787], [8.605, 6.556, 13.054], [9.184, 2.502, 9.693], [3.076, 2.492, 6.048], [7.206, 2.327, 13.539], [3.023, 3.951, 11.046], [6.43, 4.784, 8.693], [1.529, 5.858, 9.615], [9.149, 4.119, 7.706], [8.466, 6.612, 11.434], [2.651, 0.53, 7.583], [5.033, 7.91, 12.522], [9.586, 7.378, 6.692], [9.504, 0.503, 5.267], [8.792, 3.213, 5.266], [6.974, 1.133, 5.076], [3.893, 1.723, 11.219], [6.045, 9.573, 6.421], [5.047, 8.138, 14.164], [5.433, 1.809, 6.964], [8.686, 4.574, 6.212], [10.076, 1.274, 11.802], [9.398, 7.225, 14.316], [4.415, 6.491, 11.914], [1.196, 0.878, 8.217], [9.11, 8.823, 14.433], [10.424, 8.464, 5.794], [8.344, 2.692, 19.781], [9.473, 2.749, 17.55], [1.085, 2.718, 19.466], [2.57, 3.92, 15.532], [9.893, 1.29, 21.52], [2.903, 3.979, 19.125], [4.716, 7.945, 19.687], [4.618, 5.128, 18.776], [4.722, 1.461, 17.68], [9.926, 3.994, 19.234], [1.145, 6.657, 18.037], [6.308, 9.223, 19.176], [6.393, 5.069, 22.909], [3.021, 2.747, 17.418], [4.644, 9.021, 23.274], [1.261, 5.24, 19.445], [4.644, 7.653, 21.803], [3.617, 7.703, 14.786], [2.888, 3.819, 21.323], [6.392, 6.537, 21.514], [9.896, 3.818, 21.326], [9.892, 5.068, 22.912], [2.89, 1.289, 21.518], [8.087, 1.331, 18.248], [4.64, 3.772, 23.274], [1.145, 9.018, 23.275], [9.389, 0.209, 17.377], [9.892, 6.537, 21.519], [4.44, 2.663, 19.659], [1.145, 3.771, 23.286], [1.142, 0.96, 23.336], [8.142, 0.964, 23.334], [4.652, -0.169, 19.026], [8.139, 6.216, 23.333], [6.4, 3.816, 21.326], [4.644, 0.962, 23.328], [6.426, 2.481, 18.313], [4.643, 2.403, 21.802], [6.4, 9.066, 21.32], [9.924, 9.319, 19.165], [1.142, 7.652, 21.8], [1.141, 6.214, 23.333], [8.143, 7.655, 21.801], [4.02, 3.424, 12.847], [0.736, 3.236, 15.653], [2.427, 4.457, 13.627], [8.012, 5.25, 19.264], [1.165, 7.891, 19.698], [9.893, 10.315, 22.906], [2.958, 9.146, 19.228], [1.292, 10.289, 18.912], [8.777, 6.514, 15.667], [2.894, 6.538, 21.518], [6.395, 10.318, 22.905], [9.895, 9.067, 21.319], [2.397, 5.346, 16.988], [6.279, 4.144, 19.258], [9.969, 5.336, 17.62], [1.142, 2.405, 21.81], [8.145, 2.407, 21.807], [2.892, 10.314, 22.905], [8.148, 3.772, 23.284], [8.115, 7.935, 19.563], [6.585, 0.112, 17.521], [2.892, 5.067, 22.91], [6.396, 1.289, 21.515], [8.14, 10.426, 19.645], [4.644, 6.214, 23.336], [8.146, 9.021, 23.276], [8.254, 6.672, 17.848], [2.892, 9.066, 21.318], [3.21, 2.167, 14.434], [1.33, 5.133, 11.592], [6.822, 4.779, 16.93], [3.597, 0.319, 16.321], [1.986, 8.186, 13.375], [9.274, 4.2, 15.72], [9.951, 7.854, 17.739], [0.987, 1.452, 17.349], [5.072, 0.032, 12.114], [1.266, 0.478, 15.238], [4.579, 6.633, 16.789], [7.214, 3.679, 14.579], [7.224, 9.417, 15.642], [5.547, 9.706, 14.237], [2.783, 7.89, 17.68], [6.61, 7.96, 17.53], [0.478, 6.892, 14.137], [10.082, 0.31, 13.706], [7.956, 1.118, 14.351], [5.586, 2.331, 16.049], [4.648, 4.616, 15.434]]}, "notes_on_the_results": {"known_limit": "Where our DFT code holds a lanthanide's 4f shell in the core, it uses pslibrary's PAW files with an added f projector. That projector was set by agreement with VASP, so a repeat in VASP isn't wholly independent. "}, "run_times": ["melt and quench of 2 cells with the learned potential PET-MAD, 64 runs (164 atoms): 3,929 to 6,379 s each on 4 vCPUs (AMD EPYC).", "r²SCAN relaxation in our DFT code, 128 runs (164 atoms): 197 to 1,053 s each on 16 vCPUs (AMD EPYC, Intel Xeon).", "HSE06 single point in our DFT code, 4 runs (164 atoms): 778 to 956 s each on 16 vCPUs (AMD EPYC, Intel Xeon)."]}